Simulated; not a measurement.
{"formula": "Cu(C4H4N2)(SCN)", "space_group": "P2_1", "property": "Seebeck coefficient against doping and temperature", "of": {"carriers": "holes"}, "method": {"name": "Boltzmann equation at a constant relaxation time, on r²SCAN's bands with spin–orbit coupling and without rVV10", "program": "The DFT code and BoltzTraP2 26.3.1", "known_error": "In our only tests with gaps over 1 eV in r²SCAN, on three oxides and TiCoSb, whose gaps reach 2.2 eV, it fell short of all 14 measured coefficients, typically by a third. Our checks add no k-points between the lines that a note describes, so a value can occasionally be off by several times what they show, above all where many bands cross near an edge, as in a supercell."}, "notes": ["Each mass is that of one parabolic band with as many holes and the same conductivity or Seebeck coefficient. Those are of the holes alone, and count the undoped crystal's own among them.", "While one sign of carrier conducts, the coefficient depends on how the relaxation time changes with energy, and not on its length. The second set of values has scattering in proportion to the density of states, which in doped crystals missed measurements by more, nearly always falling short, and sometimes had the wrong sign.", "The highest power factor is sought among the dopings of 10¹⁷ to 10²¹ per cm³ that give the coefficient the carriers' own sign, and leave the Fermi level within 0.5 eV of the gap.", "Doping only moves the Fermi level in the static crystal's bands, which is crude at 10²¹ per cm³. Phonon drag and polarons are left out, and whether the crystal can be so doped or so heated isn't calculated.", "The remaining notes are on the crystal's structure and ground state.", "r²SCAN+rVV10 puts Cu's and Ag's filled d levels too high, so such a compound's gap is typically 0.6 to 1.1 eV too narrow, and can close."], "caution": "Some of these results are doubtful; see the notes after them.", "structure": {"cell": {"a": 3.695, "b": 10.457, "c": 8.198, "beta": 98.17}, "sites": [["Cu", "2a", 0.2016, 0, 0.0967], ["C", "2a", 0.1078, 0.8489, 0.5483], ["C", "2a", 0.194, 0.7192, 0.5462], ["C", "2a", 0.2881, 0.2895, 0.0848], ["C", "2a", 0.3052, 0.6728, 0.404], ["C", "2a", 0.3201, 0.7581, 0.2753], ["N", "2a", 0.1264, 0.928, 0.4229], ["N", "2a", 0.2335, 0.8818, 0.2854], ["N", "2a", 0.2443, 0.1789, 0.097], ["H", "2a", 0.019, 0.893, 0.6557], ["H", "2a", 0.1707, 0.6583, 0.6508], ["H", "2a", 0.3812, 0.5738, 0.3914], ["H", "2a", 0.403, 0.7285, 0.1595], ["S", "2a", 0.3452, 0.4447, 0.0697]], "relaxed_in": "r²SCAN+rVV10", "starting_structure": "a measured one from the Crystallography Open Database"}, "values": {"net_doping_per_cm3": [1e+18, 1e+19, 1e+20, 1e+21], "seebeck_coefficient_microvolt_per_K": {"300 K": [684, 485, 289, 103], "600 K": [746, 547, 349, 151], "900 K": [767, 575, 376, 176]}, "seebeck_coefficient_with_scattering_by_density_of_states_microvolt_per_K": {"300 K": [656, 458, 265, 97], "600 K": [732, 533, 336, 142], "900 K": [758, 563, 364, 165]}, "seebeck_coefficient_by_axis_microvolt_per_K": {"best conducting": {"300 K": [680, 482, 286, 100], "600 K": [741, 542, 344, 146], "900 K": [761, 568, 370, 168]}, "second": {"300 K": [695, 497, 302, 115], "600 K": [761, 562, 364, 165], "900 K": [784, 592, 393, 193]}, "third": {"300 K": [null, null, null, null], "600 K": [null, null, null, null], "900 K": [null, null, null, null]}}, "conductivity_over_relaxation_time_1e18_per_ohm_m_s": {"300 K": [0.013, 0.13, 1.3, 13], "600 K": [0.013, 0.13, 1.3, 12], "900 K": [0.012, 0.12, 1.2, 11]}, "conductivity_over_relaxation_time_by_axis_1e18_per_ohm_m_s": {"best conducting": {"300 K": [0.03, 0.3, 3.0, 30], "600 K": [0.029, 0.29, 2.9, 27], "900 K": [0.027, 0.26, 2.6, 25]}, "second": {"300 K": [0.0087, 0.087, 0.88, 9.8], "600 K": [0.0095, 0.095, 0.95, 9.9], "900 K": [0.0098, 0.096, 0.96, 9.6]}, "third": {"300 K": [null, null, null, null], "600 K": [null, null, null, null], "900 K": [null, null, null, null]}}, "undoped_seebeck_coefficient_microvolt_per_K": {"900 K": 794}, "undoped_seebeck_coefficient_with_scattering_by_density_of_states_microvolt_per_K": {"900 K": 875}, "undoped_seebeck_coefficient_by_axis_microvolt_per_K": {"best conducting": {"900 K": 797}, "second": {"900 K": 812}, "third": {"900 K": null}}, "undoped_conductivity_over_relaxation_time_1e18_per_ohm_m_s": {"900 K": 0.0022}, "undoped_conductivity_over_relaxation_time_by_axis_1e18_per_ohm_m_s": {"best conducting": {"900 K": 0.0047}, "second": {"900 K": 0.0017}, "third": {"900 K": null}}, "undoped_carriers_of_each_sign_per_cm3": {"900 K": 1.7e+17}, "fermi_level_below_the_valence_band_top_eV": {"300 K": [-0.14, -0.08, -0.02, 0.07], "600 K": [-0.33, -0.21, -0.09, 0.06], "900 K": [-0.54, -0.36, -0.18, 0.03]}, "conductivity_mass_in_electron_masses": {"300 K": [2.2, 2.2, 2.2, 2.1], "600 K": [2.2, 2.2, 2.2, 2.3], "900 K": [2.4, 2.4, 2.4, 2.5]}, "seebeck_mass_in_electron_masses": {"300 K": [4.4, 4.4, 4.3, 3.7], "600 K": [3.5, 3.5, 3.5, 3.1], "900 K": [2.9, 2.9, 2.9, 2.6]}, "highest_power_factor_over_relaxation_time_1e10_W_per_m_K2_s": {"300 K": 16, "600 K": 29, "900 K": 35}, "doping_at_that_power_factor_per_cm3": {"300 K": 5e+20, "600 K": 7e+20, "900 K": 9e+20}, "seebeck_coefficient_at_that_power_factor_microvolt_per_K": {"300 K": 157, "600 K": 177, "900 K": 186}, "gap_of_these_bands_eV": 1.47}, "ground_state": {"method": "r²SCAN+rVV10", "program": "dft", "energy_above_hull_meV_per_atom": 309, "magnetic_order": "none"}, "notes_on_the_results": {"notes": ["The bands have a gap of 1.47 eV, against a gap of 1.47 eV without spin–orbit coupling.", "Within 0.3 eV of their top, the valence bands have maxima at the zone-boundary point k = (0, 0, 0.5) (one valley) and at the zone-boundary point k = (0, 0, 0.5) (one valley, 0.04 eV lower). Here k is in the reciprocal axes of the conventional cell. Valleys with a barrier of under 15 meV between them count as one. Where two bands cross, the interpolation can make the crossing look like a valley.", "The sums count the calculated bands' states within 1.2 eV of the band edges, with BoltzTraP2's limit on the Fermi function's argument (fd._FD_XMAX) set to 60. For the second set, our script finds the mean squared velocity at each energy in bins of 0.005 meV, on up to eight randomly shifted k-meshes.", "BoltzTraP2 interpolated the bands from 462 k-points that symmetry leaves distinct, and misses further points near the edges by about 1 meV. The crystal's lattice planes lie up to 10.5 Å apart, so each k-point near a band edge was put on a line of 12 across the zone, at right angles to those planes. As a check, the sums were repeated with lines of half as many, and with a Fourier series that is smoother from one line to the next, each time with other random shifts. That changes the given tables of Seebeck coefficients and conductivities by 5% or less, with a coefficient's size taken as at least 86 μV/K and at most 500. Any that it changes by over 5%, or doesn't give, is null, as is an axis's coefficient wherever its conductivity is. So is any mass or power factor that rests on one, or itself changes by over 10%, or whose best doping isn't settled.", "The undoped values hang on the gap, and the coefficient above all on the assumption that electrons and holes have the same relaxation time. At 300 and 600 K so few carriers cross the gap that they aren't given.", "The values without an axis are for grains of all orientations side by side. In so low a symmetry the axes are the conductivity's principal ones, which are found anew at each doping and temperature. It can conduct under 5% as well along the third as it does at best, so the coefficient there is of little use, and a few carriers of the other sign can set it.", "The remaining notes are on the crystal's structure and ground state.", "Its volume ends 7% smaller than in the measured structure from which it began. The calculation leaves out thermal and zero-point expansion."]}, "run_times": {"this_property": ["r²SCAN single point (28 atoms, 36 k-points): 20 s on 4 vCPUs (AMD EPYC).", "r²SCAN single point (28 atoms, 120 k-points): 16 s on 16 vCPUs (AMD EPYC).", "r²SCAN single point with band energies, 2 runs (28 atoms, 36 k-points): 10 s (bands at 24 k-points) and 17 s (bands at 98 k-points) on 16 vCPUs (AMD EPYC).", "r²SCAN single point with band energies (28 atoms, 36 k-points, bands at 10 k-points): 22 s on 4 vCPUs (AMD EPYC).", "r²SCAN+SOC single point with band energies, 2 runs (28 atoms, 36 k-points): 33 s (bands at 44 k-points) and 2.5 min (bands at 160 k-points) on 16 vCPUs (AMD EPYC).", "r²SCAN+SOC single point with band energies, 2 runs (28 atoms, 36 k-points, bands at 144 k-points): 2.7 to 2.8 min each on 16 vCPUs (Intel Xeon).", "BoltzTraP2, band interpolation and Boltzmann transport, 3 runs (28 atoms, 20 bands): from 15 s (235 irreducible k-points) to 24 s (462 irreducible k-points) on 4 vCPUs (AMD EPYC), summing to 56 s.", "BoltzTraP2, band interpolation and search for valleys (28 atoms, 20 bands, 180 irreducible k-points): 2 s on 4 vCPUs (Intel Xeon).", "Together these used 2.6 vCPU-hours."]}}